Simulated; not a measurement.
{"formula": "OsOF3", "space_group": "Cmcm", "property": "magnetic ground state among collinear orders", "method": {"name": "r²SCAN+rVV10", "program": "dft", "known_error": "On insulators without a U in our tests, it told rightly whether a magnet has a net moment or is an antiferromagnet in 124 of 135, missed measured ordered moments by 0.4 μB on average, and gave an order to 9 of 22 that really have none. Its competing phases and elements may have used any of our builds. Put on one zero, their energies agreed within 0.13 meV per atom in nine of ten, but about one magnetic run in fifty ended in another state."}, "notes": ["The moments are spins alone, and a site's is that within a sphere whose radius is about 0.4 of its atom's shortest bond. That holds only a third to three quarters of a 4d or 5d ion's spin.", "A label such as F2 counts that element's sites, in the structure's order.", "The values with spin–orbit coupling rest on a further run, with no atom moved and the spins started along c. All the others leave it out.", "Without a U, the gap in r²SCAN+rVV10 of a compound with moments on an open d shell can be several times too narrow.", "With spin–orbit coupling a gap in r²SCAN+rVV10 is usually too narrow, so it needn't be nearer the real one than the gap without.", "The magnetic orders were compared without spin–orbit coupling, which is strong on Os, and can change which is lowest."], "caution": "Some of these results are doubtful; see the notes after them.", "values": {"magnetic_order": "antiferromagnetic", "kind_of_order_is_decided_in_this_method": true, "net_moment_μB_per_formula_unit": 0.0, "site_moments_μB": {"Os": [0.78, -0.78], "F2": [0.1, -0.1]}, "with_spin_orbit": {"sizes_of_spin_moments_μB": {"Os": 0.74}}, "without_it_on_the_same_k_points": {"sizes_of_spin_moments_μB": {"Os": 0.78}}, "list_of_orders": [{"order": "the ground state's order (spins opposed in all of the Os–Os pairs at 3.58 Å, all at 4.02 Å and none at 6.97 Å)", "energy_meV_per_magnetic_atom": -99}, {"order": "spins opposed in all of the Os–Os pairs at 3.58 Å, all at 4.02 Å and all at 6.97 Å", "energy_meV_per_magnetic_atom": -97}, {"order": "spins opposed in all of the Os–Os pairs at 3.58 Å, none at 4.02 Å and half at 6.97 Å", "energy_meV_per_magnetic_atom": -90}, {"order": "no moments", "energy_meV_per_magnetic_atom": 0}]}, "structure": {"cell": {"a": 7.956, "b": 5.393, "c": 5.384}, "sites": [["Os", "4c", 0, 0.2224, 0.25], ["O", "4a", 0, 0, 0], ["F", "4b", 0, 0.5, 0], ["F", "8g", 0.2356, 0.2601, 0.25]], "relaxed_in": "r²SCAN+rVV10", "starting_structure": "a calculated one from the Open Quantum Materials Database"}, "ground_state": {"method": "r²SCAN+rVV10", "program": "dft", "energy_above_hull_meV_per_atom": 18}, "notes_on_the_results": {"notes": ["By their coarse meshes of k-points, the list's energies can be several meV off.", "The crystal lies 18 meV per atom above another structure of this formula, one built by analogy with a form of NbOF₃, in space group P2_12_12_1.", "Spins are opposed in all of the Os–Os pairs at 3.61 Å and in all at 4.03 Å. The spins form alternating (010) layers, 2.7 Å apart. The pairs that O or F bridges at over 140° are Os–O–Os at 3.61 Å (180°), all opposed; and Os–F–Os at 4.03 Å (180°), all opposed.", "This is the lowest state found from 13 collinear starts. The list's distances and energies, per Os, are from rougher runs with fewer k-points, on the structure relaxed from parallel spins. With the two compared states relaxed and with the full k-points, this state lies 104 meV per Os below the state without moments. In the list, the state at 0 is a metal."]}}